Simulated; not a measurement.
{"formula": "CaAu4Bi", "space_group": "F-43m", "property": "relaxed structure and formation energy", "method": {"name": "r²SCAN", "program": "dft", "known_error": "On alloys and other crystals with few anions or none in our tests, it missed measured formation enthalpies by 0.05 eV per atom and volumes by 1.5% on average. Its competing phases and elements may have used any of our builds. Put on one zero, their energies agreed within 0.13 meV per atom in nine of ten, but about one magnetic run in fifty ended in another state."}, "notes": ["A learned potential took the relaxation's first steps, and DFT finished it. No distortion of lower symmetry was looked for, except any that an order of spins or orbitals brings, so the crystal may be unstable against one.", "The values with spin–orbit coupling rest on a further run, with no atom moved. All the others leave it out.", "The hull is built from a list of measured and predicted phases of these elements, in the same method. Most of those were relaxed by a learned potential and then loosely by DFT, which in a few left the potential's cell as it was.", "In our tests the cohesive energies of 22 transition metals missed by 0.4 eV per atom on average, and a compound carries its elements' errors in proportion.", "Without spin–orbit coupling, which lowers free atoms of Tl, Pb, Bi and Po, the cohesive energy is too high.", "The states at the Fermi level are averaged over about 0.1 eV.", "The formation energy is relative to fcc Ca, fcc Au and rhombohedral Bi.", "Our list of phases has no other structure of this formula, so none was compared.", "The relaxed crystal is itself among the listed phases, one from the Materials Project."], "structure": {"cell": {"a": 7.992}, "sites": [["Ca", "4a", 0, 0, 0], ["Au", "16e", 0.6254, 0.6254, 0.6254], ["Bi", "4c", 0.25, 0.25, 0.25]], "relaxed_in": "r²SCAN", "before_relaxation": {"source": "a calculated one from the Materials Project", "space_group": "F-43m", "cell": {"a": 7.996}, "sites": [["Ca", "4a", 0, 0, 0], ["Au", "16e", 0.6254, 0.6254, 0.6254], ["Bi", "4c", 0.25, 0.25, 0.25]]}}, "values": {"formation_energy_eV_per_atom": -0.426, "energy_above_hull_meV_per_atom": 8, "cohesive_energy_eV_per_atom": 3.44, "band_gap_eV": 0.0, "states_at_fermi_level_per_eV_per_atom": 0.37, "unenhanced_sommerfeld_coefficient_mJ_per_K2_per_mol_of_atoms": 0.88, "density_g_per_cm3": 13.49, "volume_Å3_per_atom": 21.27, "magnetic_order": "none", "formation_energy_with_spin_orbit_eV_per_atom": -0.423, "band_gap_with_spin_orbit_eV": 0.0, "states_at_fermi_level_with_spin_orbit_per_eV_per_atom": 0.49, "dimensions_of_bonding": 3, "is_polar": false, "nearest_neighbours_Å": {"Au–Au": 2.82, "Au–Bi": 3.31, "Ca–Au": 3.31}, "neighbours": {"Ca": "12 Au at 3.31 Å and 4 Bi at 3.46 Å", "Au": "6 Au (3 at 2.82 and 3 at 2.84 Å), 3 Ca at 3.31 Å and 3 Bi at 3.31 Å [icosahedron]", "Bi": "12 Au at 3.31 Å and 4 Ca at 3.46 Å"}, "lowest_mixture_of_other_formulas": [{"formula": "CaAu6", "space_group": "C2/c", "share_of_atoms": 0.7, "formation_energy_eV_per_atom": -0.388, "structure_is_from": "OQMD"}, {"formula": "CaAuBi", "space_group": "F-43m", "share_of_atoms": 0.2, "formation_energy_eV_per_atom": -0.813, "structure_is_from": "the Materials Project"}, {"formula": "Bi", "share_of_atoms": 0.1}], "energy_above_that_mixture_meV_per_atom": 8}, "notes_on_the_results": {"notes": ["No lower state came from starting with parallel or opposed spins."]}, "run_times": {"relaxation_and_ground_state": ["The learned potential PET-MAD, first guess at the structure, which DFT may not use (6 atoms): 12 s on 4 vCPUs (AMD EPYC).", "r²SCAN single point, 9 runs: from 6 s (6 atoms, 7×7×7 k-mesh, light settings) to 43 s (12 atoms, 216 k-points, spin-polarised, light settings) on 4 vCPUs (AMD EPYC), summing to 1.9 min.", "r²SCAN single point (12 atoms, 256 k-points, spin-polarised, light settings): 19 s on 16 vCPUs (AMD EPYC).", "r²SCAN relaxation (6 atoms, 7×7×7 k-mesh, 4 steps): 12 s on 4 vCPUs (AMD EPYC).", "r²SCAN single point with band energies (6 atoms, 7×7×7 k-mesh, bands at 72 k-points): 14 s on 4 vCPUs (AMD EPYC).", "r²SCAN single point with density of states (6 atoms, 5×5×5 k-mesh, 10×10×10 k-mesh for the density of states): 15 s on 4 vCPUs (AMD EPYC).", "r²SCAN+SOC single point with density of states (6 atoms, 5×5×5 k-mesh, 10×10×10 k-mesh for the density of states): 10 s on 16 vCPUs (AMD EPYC).", "Together these used 19 vCPU-minutes."]}}